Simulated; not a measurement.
{"formula": "V6CrNi", "space_group": "Cmmm", "property": "magnetic moments under pressure", "method": {"name": "r²SCAN, from cells of slightly less and more volume with the shape and atoms relaxed, at 0 K", "program": "dft", "known_error": "In our tests of r²SCAN on three strongly magnetic metals, the net moment's fall with pressure was within 12% of the measured one in two of them, but three times too small in YFe₂, and in 29 crystals whose d ln m/d ln V was 1 or more, another meta-GGA found no magnetic order in half, and typically differed by a factor of two in the rest."}, "notes": ["The remaining notes are on the crystal's structure and ground state.", "r²SCAN puts the magnetic metals Cr, Fe and Co too low in energy beside many of their compounds, so one that has been made can seem unstable, most of all where that element is among its competing phases."], "caution": "The crystal's structure or ground state is in some doubt; see the notes after the results.", "values": {"log_moment_slope_with_log_volume": 34.0, "hydrostatic_bulk_modulus_GPa": 198}, "structure": {"cell": {"a": 5.859, "b": 8.431, "c": 4.063}, "sites": [["V", "4e", 0.25, 0.25, 0], ["V", "4h", 0.2364, 0, 0.5], ["V", "4j", 0, 0.2529, 0.5], ["Cr", "2a", 0, 0, 0], ["Ni", "2b", 0.5, 0, 0]], "relaxed_in": "r²SCAN", "starting_structure": "a calculated one from the Alexandria database"}, "ground_state": {"method": "r²SCAN", "program": "dft", "energy_above_hull_meV_per_atom": 49, "magnetic_order": "ferromagnetic", "kind_of_order_is_decided_in_this_method": false}, "notes_on_the_results": {"notes": ["With 2% less and more volume (steps of 0.02 in ln V), and the shape and atoms relaxed, in the same magnetic order, the pressure changes by +4.18 and −3.76 GPa, which is a bulk modulus of 198 GPa. Each 1% of volume changes a by 0.33%, b by 0.39% and c by 0.29%.", "The integral of the spin density's size, which is 0.12 μB per atom, changes by −61.64% when squeezed and by +74.55% when stretched, so d ln m/d ln V is 34.05. The net moment changes by −0.168 and +0.086 μB per formula unit.", "The remaining notes are on the crystal's structure and ground state.", "The magnetic order is undecided, since the lowest states are too close to rank with confidence. DFT often gives a metal weak moments that the real one lacks, so this one's may not be real."]}, "run_times": {"this_property": ["r²SCAN relaxation in a fixed cell, 10 runs (8 atoms, 864 k-points, spin-polarised): from 26 s (1 step) to 68 s (3 steps) on 16 vCPUs (Intel Xeon), summing to 7.8 min."]}}